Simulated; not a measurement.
{"formula": "Ba2SrAs4", "space_group": "Fdd2", "property": "doping limits", "method": {"name": "r²SCAN+rVV10 supercells of the charged native defects, at one k-point, corrected for their size, and set against HSE06's band edges", "program": "VASP 6.6.1, with our DFT code for the band edges and the permittivity, and pydefect 0.10.1 for the correction", "known_error": "Where two crystals' limits differed by 0.75 eV or more, the one with the lower value had reached the higher measured carrier density in 26 of 26 p-type pairs, mostly against three oxides, and 36 of 47 n-type ones, and in wide gaps the limits can be too hopeful by 0.7 eV or more."}, "notes": ["A limit is the Fermi level at which the first of these native defects costs nothing, and says nothing of whether a dopant dissolves or is shallow."], "caution": "The crystal's structure or ground state is in some doubt; see the notes after the results.", "structure": {"cell": {"a": 15.409, "b": 18.753, "c": 6.078}, "sites": [["Ba", "16b", -0.0008, 0.168, 0], ["Sr", "8a", 0, 0, 0.5172], ["As", "16b", 0.0819, 0, 0.0145], ["As", "16b", 0.0943, 0.3287, 0.9967]], "relaxed_in": "r²SCAN+rVV10", "starting_structure": "a calculated one, made by putting other elements into a structure from the Materials Project or the Crystallography Open Database and relaxing it with the learned potential PET-OMat"}, "values": {"host_band_gap_eV": 1.18, "p_type_limit_above_valence_band_eV": -0.15, "n_type_limit_below_conduction_band_eV": -0.45, "growth_for_these_limits": "the best for each doping"}, "ground_state": {"method": "r²SCAN+rVV10", "program": "our DFT code", "energy_above_hull_meV_per_atom": 7, "magnetic_order": "none"}, "notes_on_the_results": {"notes": ["The limits are from vacancies of Ba, Sr and As; the vacancy of a whole As₄ group; interstitial Ba, Sr and As; the antisites Ba on As, Sr on As, As on Ba and As on Sr. Net charges are in brackets, with any spin. The elements' usual charges are no guide here, so each is taken with its electrons paired at growing charges of both signs, up to one that is too great for it, and beyond 4 only as far as its ions' full charges lead. One that involves only Ba or Sr keeps its usual charge, though. Unpaired electrons are tried where one of those states has a level for them. A listed state needn't be the defect's stable one anywhere in the gap, and at a high charge may include carriers that the host traps beside it. A defect that rebuilds its bonds in a way that wasn't calculated may cost less, which would make a limit too hopeful. No group was calculated as an interstitial. The supercell has 56 atoms, and its images lie 12.2 Å apart. There, at one mean-value k-point, away from Γ, VASP relaxed 123 defect structures with PBEsol, and then, with r²SCAN+rVV10, each defect's best at each charge that it held. A relaxation stops, often at its first step in the second functional, once it is predicted to gain under 4 meV more in the first or 8 meV in the second, and that gain is counted. One that runs out of steps may have up to 50 meV left. The size correction (after Kumagai and Oba) uses a static permittivity of 13.5 to 18.7 by axis.", "Aligned by the mean electrostatic potential, HSE06's valence-band top lies 0.22 eV below r²SCAN+rVV10's, and its conduction-band bottom 0.19 eV above r²SCAN+rVV10's, whose gap is 0.77 eV with the supercell's settings. The chemical potentials are bounded by the crystal's competing phases, calculated in our DFT code with r²SCAN+rVV10 at 0 K. Any lower form of its own formula is ignored. These energies put the crystal 7 meV per atom above its competing phases of other formulas, which is within the functional's error, so it is taken as level with them, which narrows the chemical potentials' range or fixes them.", "p-type limit: −0.15 eV, counted from the valence-band top into the gap, and so inside the band. Only with the Fermi level there would interstitial As (+) cost nothing. By HSE06's edges that is too near the edge to tell whether p-type doping is hindered. This is with chemical potentials, counted from the elements at 0 K, of −2.35 eV for Ba, −2.23 eV for Sr and −0.36 eV for As, in equilibrium with solid Ba₃As₄ (structure by analogy), solid Sr₃As₄ from the Materials Project and solid SrAs from the Materials Project.", "In that growth, with the Fermi level at the valence-band top, the formation energies, in the order in which the donors would pin it, are 0.15 eV for interstitial As (+), 0.35 eV for interstitial As (2+, spin 1/2), 0.72 eV for interstitial As (3+), 0.31 eV for the As vacancy (+), 1.65 eV for Sr on As (3+), 1.67 eV for Ba on As (3+), 1.61 eV for interstitial Sr (2+), 2.49 eV for As on Ba (3+), 1.78 eV for interstitial Ba (2+), 1.87 eV for As on Ba (2+, spin 1/2), 4.84 eV for the As₄ vacancy (5+, spin 1/2), 2.00 eV for Sr on As (2+, spin 1/2), 6.08 eV for the As₄ vacancy (6+), 4.29 eV for the As₄ vacancy (4+), 2.19 eV for Ba on As (2+, spin 1/2), 1.10 eV for As on Ba (+), 1.34 eV for As on Sr (+), 4.33 eV for the As₄ vacancy (3+, spin 1/2), 2.08 eV for Sr on As (+), 2.28 eV for Ba on As (+) and 2.65 eV for interstitial Sr (+, spin 1/2). Where a defect costs more at a greater charge, by these energies it never takes that charge with the Fermi level in the gap. Interstitial As (+) has 3 As at 2.46 to 2.96 Å.", "n-type limit: −0.45 eV, counted from the conduction-band bottom into the gap, and so inside the band. Only with the Fermi level there would interstitial As (3−) cost nothing. This is in the same growth.", "In that growth, with the Fermi level at the conduction-band bottom, the formation energies, in the order in which the acceptors would pin it, are 1.35 eV for interstitial As (3−), 0.49 eV for interstitial As (−), 0.99 eV for the Sr vacancy (2−), 1.51 eV for As on Sr (3−), 1.03 eV for the Ba vacancy (2−), 1.83 eV for As on Ba (3−), 0.73 eV for the As vacancy (−), 1.47 eV for As on Sr (2−, spin 1/2), 1.93 eV for As on Ba (2−, spin 1/2), 1.58 eV for the Sr vacancy (−, spin 1/2), 1.75 eV for As on Ba (−), 1.85 eV for the Ba vacancy (−, spin 1/2), 1.98 eV for As on Sr (−) and 4.52 eV for Ba on As (−). Where a defect costs more at a greater charge, by these energies it never takes that charge with the Fermi level in the gap. Interstitial As (3−) has 3 As at 2.55 to 2.92 Å.", "The As vacancy (3+), the As vacancy (2+), the As₄ vacancy (8+), the As₄ vacancy (7+), Ba on As (5+), Ba on As (4+), Sr on As (5+), Sr on As (4+), As on Sr (3+) and As on Sr (2+) are left out, since each doesn't hold that charge here, and takes electrons from the valence band or from distant atoms. The As₄ vacancy (2+), the As vacancy (3−), the As vacancy (2−), the As₄ vacancy (2−), the As₄ vacancy (−), interstitial As (2−), Ba on As (3−), Ba on As (2−), Sr on As (−), As on Ba (5−), As on Ba (4−), As on Sr (5−) and As on Sr (4−) are left out, since each doesn't hold that charge here, and gives electrons to the conduction band or to distant atoms. Whether a defect holds a charge was tested only in PBEsol or r²SCAN, so a state that is left out might be held with the Fermi level between r²SCAN's band edge and HSE06's. Both limits lie beyond r²SCAN's own band edges, so such a state could pin the Fermi level sooner. A hole or an electron in a wide orbital that is made of a band's own states is taken to move with that band's edge from r²SCAN to HSE06. The formation energies above include that change, which is 0.44 eV for the As₄ vacancy (6+), 0.22 eV for the As₄ vacancy (5+, spin 1/2), 0.19 eV for interstitial Sr (+, spin 1/2), 0.44 eV for interstitial As (3+), 0.22 eV for interstitial As (2+, spin 1/2), 0.44 eV for As on Ba (3+), 0.22 eV for the Ba vacancy (−, spin 1/2), 0.38 eV for interstitial As (3−) and 0.38 eV for Ba on As (−).", "The remaining notes are on the crystal's structure and ground state.", "At its size, the gap in r²SCAN+rVV10 is typically 20 to 40% too narrow, by our tests, and can be under half the real one."]}, "run_times": {"this_property": ["Our DFT code, r²SCAN single point, 2 runs (14 atoms): 17 s (24 k-points) and 42 s (96 k-points) on 4 vCPUs (AMD EPYC).", "Our DFT code, r²SCAN single point with band energies (14 atoms, 48 k-points, bands at 88 k-points): 30 s on 16 vCPUs (AMD EPYC).", "Our DFT code, r²SCAN single point with band energies (14 atoms, 48 k-points, bands at 4 k-points): 28 s on 4 vCPUs (AMD EPYC).", "Our DFT code, HSE06 single point with band energies (14 atoms, 45 k-points, bands at 2 k-points): 4.7 min on 16 vCPUs (AMD EPYC).", "Our DFT code, r²SCAN single point with band energies (14 atoms, 75 k-points, bands at 4 k-points): 45 s on 4 vCPUs (Intel Xeon).", "Our DFT code, r²SCAN DFPT Γ-point phonons, permittivity and Born charges with their ground state (14 atoms, 48 k-points, further k-points of its own for the field's response): 2.4 min on 16 vCPUs (AMD EPYC).", "pydefect, finite-size charge corrections, 159 runs: 1 to 3 s each on 4 vCPUs, summing to 6.3 min.", "Its runs, timed or not, include those on the perfect crystal, and any on an element, but not those behind its hull of competing phases."]}}